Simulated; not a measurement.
{"material": "amorphous Ti₅₇La₃₁Al₁₂ oxide", "nominal_atomic_percent": {"Al": 4.31, "La": 11.13, "O": 64.09, "Ti": 20.47}, "how_its_cells_were_made": "The learned potential PET-MAD-S 1.6 cooled 6 melts of about 101 atoms (starting temperature 3600 to 4100 K) at 79 to 91 K/ps, with its pressure corrected to DFT's, to 45% of their starting temperature, and then to 300 K in a few ps. VASP, in r²SCAN+rVV10 without spin, then relaxed each glass's atoms and volume at 0 K. Springs kept the hot anions from pairing. So fast a quench leaves more disorder than a real glass has, and the composition may really crystallise or unmix.", "cell": "Number 3 of 6. One cell's values scatter about the glass's.", "atoms_in_the_cell": {"Al": 4, "La": 10, "O": 63, "Ti": 21}, "structure": {"method": "A learned potential's quench, last relaxed in r²SCAN+rVV10 by our DFT code.", "cubic_cell_side_angstrom": 10.739, "positions_angstrom": {"Al": [[6.43, 3.87, 5.73], [3.9, 5.09, 4.77], [3.52, 8.16, 5.88], [3.64, 0.84, 5.49]], "La": [[4.77, 4.99, 1.18], [2.46, 10.47, 8.55], [0.95, 10.09, 4.7], [8.23, 4.84, 3.29], [4.71, 2.68, 8.6], [1.22, 2.68, 3.08], [0.83, 2.78, 6.98], [6.21, 10.21, 6.18], [6.94, 6.45, 7.5], [8.5, 0.16, 2.27]], "O": [[6.97, 5.48, 5.52], [3.72, 6.3, 6.06], [9.01, 4.89, 0.94], [6.9, 6.37, 1.45], [1.46, 8.69, 2.07], [6.0, 9.18, 8.62], [3.72, 2.55, 2.65], [4.57, 6.4, 8.6], [8.38, 0.27, 6.81], [7.52, 2.89, 4.78], [2.64, 4.71, 9.56], [4.2, 0.81, 7.16], [5.29, 8.16, 5.3], [6.58, 8.88, 2.62], [6.5, 3.78, 7.47], [9.88, 6.51, 5.78], [0.4, 0.35, 2.57], [0.2, 3.09, 9.49], [5.17, 1.01, 4.66], [1.69, 7.82, 5.82], [6.83, 1.44, 8.57], [1.02, 4.34, 0.78], [4.77, 0.55, 10.08], [8.49, 4.98, 8.82], [6.32, 3.73, 2.51], [8.99, 8.6, 1.23], [7.9, 7.41, 9.96], [9.75, 2.47, 1.9], [2.78, 6.57, 0.88], [3.69, 8.68, 7.57], [8.44, 2.58, 10.21], [2.14, 1.65, 5.13], [5.73, 1.18, 1.92], [7.84, 0.28, 4.38], [3.25, 10.36, 1.49], [7.77, 7.12, 3.87], [10.61, 6.37, 3.16], [5.14, 8.02, 0.33], [0.41, 0.29, 7.5], [3.95, 2.93, 0.12], [2.35, 2.03, 8.75], [3.21, 9.86, 5.26], [1.86, 1.58, 0.74], [9.14, 2.73, 7.11], [10.33, 1.46, 4.88], [10.24, 8.97, 6.12], [6.25, 4.7, 10.16], [4.17, 8.12, 2.85], [4.93, 5.86, 3.53], [4.86, 3.63, 5.0], [3.0, 8.8, 10.08], [3.19, 3.94, 7.12], [1.55, 6.71, 8.61], [10.47, 4.06, 4.48], [7.78, 8.34, 6.35], [1.11, 5.36, 6.63], [0.06, 7.12, 0.26], [8.68, 9.99, 9.23], [9.84, 8.91, 3.56], [7.09, 10.14, 0.46], [2.27, 4.84, 4.1], [0.25, 9.93, 10.59], [10.25, 8.19, 8.41]], "Ti": [[10.55, 7.83, 2.11], [7.75, 5.6, 10.53], [4.17, 1.27, 1.04], [9.82, 3.34, 0.34], [5.82, 7.46, 3.72], [2.92, 5.58, 7.7], [1.92, 3.05, 10.24], [8.68, 1.55, 5.45], [6.9, 8.23, 1.0], [1.49, 5.97, 10.55], [9.56, 8.61, 10.1], [4.47, 8.12, 9.18], [8.05, 3.14, 8.47], [0.47, 7.22, 7.04], [8.95, 7.94, 5.0], [5.38, 2.38, 3.38], [0.65, 5.52, 4.71], [6.53, 10.68, 9.58], [3.4, 8.41, 1.34], [9.66, 10.0, 7.58], [1.32, 10.53, 1.17]]}}, "density": {"method": "The volume that VASP's r²SCAN+rVV10 gave after the learned potential's quench.", "known_error": "It was 4% from the measured density (root mean square) in 45 oxide glasses and dense films.", "g_per_cm3": 4.71}, "thermal_conductivity": {"method": "Calculated by the harmonic theory of Allen and Feldman, in r²SCAN+rVV10 without spin, by our plane-wave PAW DFT code. That relaxed the cell's atoms again at its volume, to 0.003 eV/Å, and found its force constants by perturbation theory, at 500 eV and Γ. They were interpolated to 4×4×4 wavevectors, with the long-ranged forces of the Born charges. A mode's diffusivity sums its couplings to the others by the heat flux, and we gave that sum's delta function a Gaussian's standard deviation of 1.2 meV, which is four spacings of the lower half of the modes. The modes have Bose–Einstein statistics, and the structure is frozen at every temperature. Anharmonicity, the long free paths of sound waves, any electrons' heat and a film's interfaces are left out.", "known_error": "It usually reads low, and it failed its check on films. For about 55 bulk oxide glasses at room temperature, it gave a median 0.8 of the measured value, and 0.65 to 1.1 for eight in ten. About a quarter of those were measured as diffusivities, which we multiplied by our own heat capacities. For 19 oxide and nitride films the median was 0.8 too, but that range was 0.5 to 1.6, and it predicted the changes between one laboratory's films no better than assuming none. In–Zn and In–Ga–Zn oxides read 0.45 to 0.75, and no oxide of Hf or Zr could be checked. Other temperatures are nearly unchecked, and the cold values can be much lower still, as Si₃N₄'s was at 100 K.", "cautions": ["Some of these results are doubtful; see the notes after them."], "at_300_k_w_per_m_k": 0.961, "along_x_y_and_z_at_300_k_w_per_m_k": [0.905, 0.997, 0.982], "by_temperature_w_per_m_k": {"100 K": 0.445, "150 K": 0.641, "200 K": 0.785, "250 K": 0.888, "300 K": 0.961, "400 K": 1.05, "500 K": 1.11, "600 K": 1.14}, "notes_on_the_results": {"cautions": ["In this cell, some interpolated modes away from Γ are imaginary, and are left out."]}}, "dielectric_response": {"method": "Perturbation theory in r²SCAN+rVV10 by our DFT code, on a shifted 2×2×2 mesh, with the ions' part from the harmonic modes at Γ. One soft mode can dominate that part in a cell.", "known_error": "These weren't themselves checked against measurements. In 356 oxide cells both constants were a median 2% above those of a method in VASP, whose static constant erred by about 25% against measured oxides. That one was 1.6 to 1.8 times too high for five of nine films with much La or Zr, and only 0.4 to 0.6 of the four highest measured constants, those of Nb₂O₅, SrTa₂O₆, LaLuO₃ and a bismuth borate.", "electronic_dielectric_constant": 4.67, "static_dielectric_constant": 25.6, "mean_born_charges_e": {"Al": 3.06, "La": 4.38, "O": -2.48, "Ti": 4.77}}, "run_times": ["r²SCAN+rVV10 relaxation, perturbation theory with a field and Allen–Feldman sums in our DFT code (98 atoms): 520 s on 16 vCPUs (AMD EPYC)."]}